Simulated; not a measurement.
{"material": "amorphous SiO₂/largely crystalline HfO₂ with an oxide layer of 50% Na and 50% Ti", "family": "dipole layers between amorphous silica and largely crystalline hafnia", "design": {"dopant": "Ti", "codopant": "Na", "share": 50}, "added_cations_1e14_per_cm2": {"Na": 3.63, "Ti": 3.63}, "method": "Learned potentials made this structure. NEP89 quenched the two films, and PET-MAD relaxed them, and then, with every mass set to 25 u, melted the middle of the stack at 5000 K, held it at 3200 K for 4.5 ps, cooled it to 1400 K in 9 ps and then to 100 K, and relaxed it. r²SCAN at 500 eV (PAW, Γ point, dipole correction) then relaxed it for up to 12 steps, towards 0.12 eV/Å. Atoms tagged 0 stayed where the potentials put them, and those tagged 2 moved as one body. The undoped stacks' and crystalline oxides' values were calculated beforehand in the DFT code, with the same PAW files. A threshold shift is the vacuum step of a blank, which is the same stack with a layer of HfO₂, less this stack's.", "check_against_measurements": "This method missed its check: for six elements, differences between mean shifts were 0.32 V off, where 0.25 was allowed and predicting no change gives 0.44. That supports a large change's direction, and not its size. The other quantities are unchecked. No measured shift was compared for Na. Measured with Ti alone, in other stacks: about +0.25 V for 1 nm of its oxide (Maeng et al., Applied Physics Letters 96, 082905, 2010).", "limits": "There is no silicon channel, gate metal or fixed charge, and the layer was put at the interface by hand. The potentials have no explicit long-range electrostatics. PET-MAD's energies favour large dipoles more than r²SCAN's do, so it probably exaggerates differences between layers. The slab's free faces can set its gap. The melt's height is fixed by an assumed volume for each oxide, which the added thickness mostly repeats.", "note": "This is one small glass. Its step scatters from glass to glass by 0.6 to 1.2 V, depending on the layer, so only the mean of many is a prediction. A state's shares are as the DFT code divides it among the atoms, and another division would give other shares.", "zero_of_the_shifts": "The blank only adds HfO₂ to HfO₂, which should shift nothing, yet its vacuum step lies 0.26 ± 0.05 V from that of the stack with no layer, for an unknown cause. So the zero of these shifts is unsure by about that much, and those from the blank were mostly more negative than the measured ones.", "threshold_shift_of_all_cells_V": {"mean": -0.97, "standard_error": 0.075, "cells": 127, "mean_from_the_stack_with_no_layer": -0.704}, "r2SCAN": {"vacuum_step_hafnia_less_silica_eV": 0.443, "slab_gap_eV": 2.921, "highest_filled_state_shares": {"Si": 0.0, "O": 0.96, "Hf": 0.04, "Ti": 0.0, "Na": 0.0}, "lowest_empty_state_shares": {"Si": 0.02, "O": 0.21, "Hf": 0.01, "Ti": 0.76, "Na": 0.0}, "threshold_shift_V": -1.684, "largest_force_left_eV_per_angstrom": 0.086, "dopants": {"Na": {"effective_coordination_number": 4.33, "oxygen_bond_angstrom": 2.455, "share_of_its_oxygens_on_Si": 0.43, "share_of_its_oxygens_on_Hf": 0.62}, "Ti": {"effective_coordination_number": 4.32, "oxygen_bond_angstrom": 1.871, "share_of_its_oxygens_on_Si": 0.63, "share_of_its_oxygens_on_Hf": 0.47}}, "Si_O_Si_bridges": 40, "oxygens_on_one_Si": 16, "O_O_bonds": 0}, "structure_from_the_learned_potentials": {"cell_angstrom": [10.5, 10.5, 28.0], "elements": "Si Si O O O O Si Si O Si Si Si O O Si O O O O O Si Si Si O Si Si O O Si Si O Si O O O O O Si Si O O O O O O O O O O O Si O Si O O O Si O O O Si O O O O O O O O Si Si O O O O O Hf Hf Hf O O O Hf O O O O O Hf O Hf O Hf O O O O Hf O O Hf O Hf Hf Hf O O Hf Hf O Hf O O O O O Hf O O O O O Hf Hf Hf O Hf O Hf O O O O O O Hf O O O O O Hf O Hf O O Ti Ti O O O Na O Na Ti Na O O Ti O O Na", "tags": "111011101000100000101010100111110001000011100110010010100101111001100101112111111212122221212121122212221112112222121112212121122211112222221121111111111111111111", "positions_angstrom": [[3.511, 9.888, 10.102], [8.508, 0.654, 8.982], [2.149, 5.779, 9.388], [2.651, 1.291, 7.023], [10.285, 7.352, 13.784], [0.085, 8.753, 11.538], [8.346, 2.37, 14.087], [8.625, 1.405, 5.914], [5.918, 6.916, 11.826], [2.862, 2.906, 6.954], [1.826, 6.92, 8.306], [10.411, 3.842, 5.864], [6.827, 7.986, 9.922], [6.499, 3.457, 7.187], [7.624, 4.631, 7.231], [4.256, 3.054, 6.032], [7.015, 5.874, 6.407], [8.949, 10.359, 5.491], [7.434, 0.26, 16.686], [7.37, 8.236, 5.365], [9.541, 2.43, 11.152], [3.783, 0.12, 7.061], [3.498, 4.877, 9.45], [3.461, 9.398, 6.03], [9.822, 8.698, 12.997], [7.291, 8.768, 8.572], [8.755, 1.414, 7.557], [2.962, 7.29, 16.76], [1.237, 4.038, 15.95], [8.141, 4.858, 10.407], [9.509, 3.984, 10.631], [5.354, 7.294, 10.321], [2.096, 7.242, 5.16], [6.136, 8.044, 7.682], [7.091, 1.838, 5.428], [4.708, 3.686, 13.122], [9.135, 4.276, 6.777], [0.604, 6.722, 5.648], [6.324, 7.329, 6.218], [3.176, 3.6, 8.412], [3.615, 4.202, 10.87], [1.374, 2.606, 15.216], [8.409, 1.68, 10.225], [7.843, 4.937, 8.795], [9.776, 2.42, 5.282], [1.858, 0.314, 13.262], [1.114, 8.147, 9.102], [1.421, 3.504, 6.447], [3.222, 7.095, 7.483], [8.517, 6.332, 11.043], [3.409, 7.758, 6.005], [8.639, 8.682, 7.612], [7.568, 7.074, 12.156], [4.869, 7.239, 5.496], [4.184, 8.439, 10.52], [10.0, 7.893, 5.383], [8.78, 8.806, 5.964], [7.82, 0.874, 14.274], [7.026, 10.352, 8.82], [6.955, 4.362, 11.421], [3.301, 4.054, 12.442], [3.632, 8.838, 18.549], [2.713, 5.363, 13.173], [5.224, 0.85, 6.836], [3.758, 9.966, 8.522], [1.866, 10.129, 10.315], [4.777, 5.993, 9.494], [0.204, 5.249, 5.027], [0.657, 6.54, 7.265], [0.474, 9.28, 10.069], [5.748, 2.313, 6.315], [9.75, 10.126, 9.402], [1.355, 2.327, 19.341], [6.443, 2.26, 19.371], [7.952, 2.35, 22.968], [9.154, 2.896, 15.388], [5.104, 7.361, 18.903], [5.543, 4.04, 18.81], [2.234, 4.14, 18.635], [3.371, 0.005, 15.373], [3.839, 2.794, 18.642], [2.702, 5.855, 22.961], [1.794, 7.731, 18.392], [10.394, 2.353, 22.91], [3.998, 5.498, 18.751], [7.954, 5.849, 22.962], [2.695, 9.354, 22.965], [10.347, 7.606, 20.954], [9.098, 7.602, 22.54], [7.064, 3.378, 14.089], [6.512, 9.35, 21.44], [3.452, 7.936, 14.478], [9.099, 0.599, 22.542], [5.291, 5.753, 14.74], [7.625, 4.097, 21.151], [0.403, 4.004, 17.363], [7.532, 6.201, 13.545], [3.846, 0.601, 22.54], [5.098, 0.6, 20.956], [7.627, 0.598, 21.154], [3.445, 0.73, 18.741], [5.098, 7.599, 20.953], [3.846, 7.603, 22.537], [3.848, 4.102, 22.542], [10.495, 0.712, 18.588], [6.387, 9.137, 19.329], [6.765, 3.87, 17.241], [1.262, 5.855, 21.434], [3.296, 6.107, 15.005], [6.481, 5.863, 19.338], [6.512, 5.849, 21.439], [7.626, 7.602, 21.152], [5.098, 4.101, 20.957], [10.349, 0.601, 20.954], [1.97, 0.69, 17.427], [10.395, 5.854, 22.907], [4.239, 8.919, 16.158], [9.019, 2.127, 18.278], [4.988, 0.371, 17.643], [2.376, 7.606, 21.146], [2.377, 0.605, 21.149], [0.789, 5.375, 15.125], [6.511, 2.347, 21.44], [8.733, 3.697, 17.111], [1.259, 9.355, 21.435], [0.264, 7.597, 17.085], [7.13, 0.423, 18.624], [10.39, 9.355, 22.91], [1.262, 2.354, 21.437], [2.701, 2.354, 22.966], [8.631, 5.787, 16.261], [8.222, 8.504, 12.53], [5.762, 7.482, 17.049], [10.225, 0.234, 16.435], [5.137, 9.35, 22.908], [9.099, 4.099, 22.538], [5.143, 2.35, 22.914], [5.144, 5.854, 22.913], [7.947, 9.351, 22.973], [2.377, 4.104, 21.151], [2.718, 4.468, 16.541], [6.803, 7.133, 15.381], [10.348, 4.1, 20.952], [1.472, 0.645, 15.312], [2.285, 2.831, 12.535], [3.877, 0.527, 11.179], [2.069, 1.186, 11.801], [9.975, 6.857, 15.656], [9.192, 2.545, 12.728], [10.031, 9.952, 13.985], [1.157, 9.453, 19.283], [5.722, 1.545, 15.707], [0.444, 1.698, 10.982], [0.398, 5.404, 12.739], [6.24, 4.643, 13.185], [8.814, 7.846, 19.124], [1.43, 5.932, 19.261], [8.532, 8.287, 15.579], [8.685, 10.188, 15.516], [5.854, 8.781, 14.891], [8.92, 10.052, 18.85], [4.307, 9.549, 13.133]]}, "structure_after_r2SCAN": {"cell_angstrom": [10.5, 10.5, 28.0], "elements": "Si Si O O O O Si Si O Si Si Si O O Si O O O O O Si Si Si O Si Si O O Si Si O Si O O O O O Si Si O O O O O O O O O O O Si O Si O O O Si O O O Si O O O O O O O O Si Si O O O O O Hf Hf Hf O O O Hf O O O O O Hf O Hf O Hf O O O O Hf O O Hf O Hf Hf Hf O O Hf Hf O Hf O O O O O Hf O O O O O Hf Hf Hf O Hf O Hf O O O O O O Hf O O O O O Hf O Hf O O Ti Ti O O O Na O Na Ti Na O O Ti O O Na", "tags": "111011101000100000101010100111110001000011100110010010100101111001100101112111111212122221212121122212221112112222121112212121122211112222221121111111111111111111", "positions_angstrom": [[3.526, 9.85, 10.098], [8.518, 0.625, 8.98], [2.179, 5.785, 9.388], [2.651, 1.291, 7.023], [10.366, 6.892, 13.664], [0.101, 8.548, 11.489], [8.462, 1.99, 13.998], [8.625, 1.405, 5.914], [5.961, 6.897, 11.831], [2.862, 2.906, 6.954], [1.826, 6.92, 8.306], [10.411, 3.842, 5.864], [6.863, 7.978, 9.912], [6.499, 3.457, 7.187], [7.624, 4.631, 7.231], [4.256, 3.054, 6.032], [7.015, 5.874, 6.407], [8.949, 10.359, 5.491], [7.464, -0.101, 16.539], [7.37, 8.236, 5.365], [9.598, 2.35, 11.087], [3.783, 0.12, 7.061], [3.528, 4.877, 9.445], [3.461, 9.398, 6.03], [9.963, 8.308, 12.991], [7.291, 8.768, 8.572], [8.755, 1.414, 7.557], [2.982, 6.847, 16.68], [1.301, 3.541, 15.844], [8.15, 4.757, 10.394], [9.545, 3.912, 10.597], [5.407, 7.277, 10.337], [2.096, 7.242, 5.16], [6.136, 8.044, 7.682], [7.091, 1.838, 5.428], [4.734, 3.36, 12.996], [9.135, 4.276, 6.777], [0.604, 6.722, 5.648], [6.324, 7.329, 6.218], [3.176, 3.6, 8.412], [3.679, 4.128, 10.817], [1.421, 2.101, 15.129], [8.403, 1.645, 10.212], [7.843, 4.937, 8.795], [9.776, 2.42, 5.282], [1.87, 0.177, 13.086], [1.093, 8.146, 9.036], [1.421, 3.504, 6.447], [3.222, 7.095, 7.483], [8.497, 6.232, 10.999], [3.409, 7.758, 6.005], [8.639, 8.682, 7.612], [7.597, 6.879, 12.189], [4.869, 7.239, 5.496], [4.227, 8.421, 10.524], [10.0, 7.893, 5.383], [8.78, 8.806, 5.964], [8.114, 0.432, 14.068], [7.026, 10.352, 8.82], [6.98, 4.195, 11.378], [3.353, 3.888, 12.371], [3.696, 8.264, 18.533], [2.821, 5.189, 13.132], [5.224, 0.85, 6.836], [3.758, 9.966, 8.522], [1.881, 10.02, 10.318], [4.805, 5.991, 9.492], [0.204, 5.249, 5.027], [0.657, 6.54, 7.265], [0.467, 9.211, 10.077], [5.748, 2.313, 6.315], [9.736, 10.072, 9.425], [1.518, 1.669, 19.19], [6.515, 1.652, 19.234], [8.047, 1.737, 22.832], [9.213, 2.488, 15.331], [5.16, 6.76, 18.787], [5.619, 3.436, 18.679], [2.333, 3.566, 18.501], [3.384, -0.476, 15.153], [3.926, 2.199, 18.46], [2.798, 5.242, 22.826], [1.851, 7.165, 18.322], [10.489, 1.74, 22.775], [4.083, 4.903, 18.603], [8.049, 5.236, 22.827], [2.791, 8.741, 22.83], [10.443, 6.993, 20.818], [9.194, 6.989, 22.405], [7.084, 2.867, 13.985], [6.607, 8.737, 21.305], [3.642, 7.493, 14.438], [9.195, -0.014, 22.407], [5.432, 5.294, 14.673], [7.72, 3.484, 21.015], [0.51, 3.471, 17.282], [7.556, 5.87, 13.471], [3.941, -0.012, 22.405], [5.193, -0.013, 20.82], [7.722, -0.015, 21.019], [3.41, 0.148, 18.658], [5.194, 6.986, 20.818], [3.941, 6.99, 22.402], [3.944, 3.489, 22.407], [10.547, 0.148, 18.465], [6.472, 8.528, 19.174], [6.837, 3.256, 17.112], [1.358, 5.242, 21.299], [3.437, 5.693, 14.99], [6.567, 5.265, 19.195], [6.607, 5.236, 21.304], [7.721, 6.988, 21.017], [5.193, 3.488, 20.822], [10.445, -0.012, 20.819], [2.031, 0.015, 17.272], [10.49, 5.241, 22.772], [4.307, 8.546, 16.134], [9.138, 1.631, 18.222], [4.952, -0.251, 17.478], [2.471, 6.993, 21.011], [2.472, -0.008, 21.014], [0.793, 4.869, 15.045], [6.606, 1.734, 21.305], [8.815, 3.201, 17.089], [1.355, 8.742, 21.3], [0.296, 7.038, 17.041], [7.163, -0.172, 18.496], [10.485, 8.742, 22.774], [1.358, 1.741, 21.302], [2.796, 1.741, 22.831], [8.671, 5.33, 16.196], [8.323, 8.251, 12.647], [5.749, 6.945, 16.919], [10.234, -0.152, 16.361], [5.232, 8.737, 22.772], [9.194, 3.486, 22.402], [5.238, 1.737, 22.779], [5.24, 5.241, 22.778], [8.043, 8.738, 22.838], [2.472, 3.49, 21.015], [2.796, 3.969, 16.397], [6.887, 6.778, 15.323], [10.444, 3.487, 20.817], [1.481, 0.131, 15.156], [2.189, 2.803, 12.44], [3.885, 0.544, 11.101], [2.09, 1.136, 11.703], [10.033, 6.357, 15.577], [9.319, 2.382, 12.678], [10.347, 9.464, 14.054], [1.227, 8.899, 19.166], [5.704, 1.19, 15.67], [0.486, 1.632, 10.798], [0.497, 4.899, 12.728], [6.307, 4.25, 13.193], [8.879, 7.264, 18.96], [1.525, 5.336, 19.141], [8.638, 7.858, 15.536], [8.745, 9.773, 15.441], [5.977, 8.451, 14.902], [8.96, 9.489, 18.66], [4.262, 9.186, 13.11]]}, "run_times": ["melt and quench of 2 cells with the learned potential PET-MAD, 64 runs (162 atoms): 1,758 to 5,861 s each on 4 vCPUs (AMD EPYC, Intel Xeon).", "r²SCAN relaxation, 127 runs (162 atoms): 90 to 885 s each on 16 vCPUs (AMD EPYC, Intel Xeon).", "HSE06 single point, 4 runs (162 atoms): 445 to 780 s each on 16 vCPUs (AMD EPYC, Intel Xeon)."]}